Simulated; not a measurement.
{"formula": "Na5PaTe5", "space_group": "C2/m", "property": "Bader charges", "method": {"name": "r²SCAN+rVV10, with Bader's analysis of the density", "program": "our DFT code", "known_error": "In our tests on over 100 crystals, our DFT code's and VASP's mean charges of an element differed by 0.01 e in the median, and by about 0.3 e at most, in perchlorates, where our DFT code's match a calculation with all the electrons."}, "notes": ["Sites are numbered by element in the order of the structure's list, and are given only where an element's atoms differ by 0.05 e or more.", "A Bader charge is not an oxidation state: in a salt it's usually smaller, and in an alloy it also counts how the atoms share the space.", "Our own script averages the atoms' charges, and gives any maximum of the density on a bond between two like atoms of a non-metal or metalloid to those atoms.", "The values leave out spin–orbit coupling.", "The remaining notes are on the crystal's structure and ground state.", "Few compounds of Pa have been made, so a missing competing phase is likelier than usual.", "Without spin–orbit coupling, a narrow gap in r²SCAN+rVV10 of a compound of Sb, Te, Hg or Tl can be too wide as well as too narrow.", "With spin–orbit coupling a gap in r²SCAN+rVV10 is usually too narrow, so it needn't be nearer the real one than the gap without."], "structure": {"cell": {"a": 14.705, "b": 6.123, "c": 8.819, "beta": 108.28}, "sites": [["Na", "2a", 0, 0, 0], ["Na", "4i", 0.3093, 0, 0.1738], ["Na", "4i", 0.3167, 0, 0.6417], ["Pa", "2c", 0, 0, 0.5], ["Te", "2d", 0, 0.5, 0.5], ["Te", "4i", 0.146, 0, 0.3289], ["Te", "4i", 0.1553, 0, 0.8176]], "relaxed_in": "r²SCAN+rVV10", "starting_structure": "a calculated one from the Alexandria database"}, "values": {"mean_charges_e": {"Na": 0.85, "Pa": 1.97, "Te": -1.24}, "charges_of_unlike_sites_e": {"Te1": -1.15, "Te2": -1.26, "Te3": -1.26}, "mean_basin_volumes_Å3": {"Na": 10.8, "Pa": 22.2, "Te": 55.3}}, "ground_state": {"method": "r²SCAN+rVV10", "program": "our DFT code", "energy_above_hull_meV_per_atom": 48, "magnetic_order": "none"}, "notes_on_the_results": {"notes": ["The basins leave out 6% of the cell, where the density is under 0.001 electrons per bohr³."]}, "run_times": {"this_property": ["Our DFT code, r²SCAN+rVV10 single point with Bader charges (11 atoms, 120 k-points): 16 s on 16 vCPUs (Intel Xeon)."]}}